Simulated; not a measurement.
{"formula": "SiC", "space_group": "R3m", "property": "quasiparticle band gap", "method": {"name": "G₀W₀ from r²SCAN, without phonons or spin–orbit coupling", "program": "dft", "known_error": "In our tests on 44 semiconductors without heavy atoms, none an oxide, G₀W₀ from r²SCAN missed the measured band gap by 0.15 eV on average, and was more often too wide."}, "notes": ["Excitons absorb light below this gap: by some tens of meV in a covalent semiconductor, by up to several tenths of an eV in an oxide, and by 1 to 4 eV where molecular ions or separate groups, such as NO₂⁻ or VO₄³⁻, hold them.", "The DFT code gives the quasiparticle levels, and our own scripts extrapolate them in plane waves and k-points and interpolate them onto a denser mesh of k-points.", "Coordinates of k are in the reciprocal axes of the conventional cell."], "caution": "Some of these results are doubtful; see the notes after them.", "values": {"band_gap_eV": 3.26, "gap_type": "indirect", "valence_top_at": "Γ", "conduction_bottom_at": "zone-boundary point k = (0.5, 0, 0.5)", "least_direct_gap_eV": 4.47, "least_direct_gap_at": "zone-boundary point k = (0.5, 0, 0.5)", "numerical_error_eV": 0.11, "quasiparticle_weight_at_valence_top": 0.8, "quasiparticle_weight_at_conduction_bottom": 0.83, "gap_between_the_same_states_in_r²SCAN_eV": 2.36, "gap_between_the_same_states_with_bare_exchange_eV": 9.0}, "measured": ["Measured on SiC (4H, P63mc): band gap 3.2 eV (scanning tunnelling spectroscopy).", "Measured on SiC (4H, P63mc): band gap 3.3 eV (approximate).", "Measured on SiC (4H, P63mc): band gap 3.23 eV (indirect).", "Measured on SiC (3C, F-43m): smallest direct gap 6.0 eV (298 K).", "Measured on SiC (cubic, F-43m): smallest direct gap 6.0 eV (300 K)."], "structure": {"cell": {"a": 3.078, "c": 128.413}, "sites": [["Si", "3a", 0, 0, 0], ["Si", "3a", 0, 0, 0.0392], ["Si", "3a", 0, 0, 0.0785], ["Si", "3a", 0, 0, 0.1569], ["Si", "3a", 0, 0, 0.1961], ["Si", "3a", 0, 0, 0.2745], ["Si", "3a", 0, 0, 0.3137], ["Si", "3a", 0, 0, 0.3922], ["Si", "3a", 0, 0, 0.451], ["Si", "3a", 0, 0, 0.5098], ["Si", "3a", 0, 0, 0.5686], ["Si", "3a", 0, 0, 0.6275], ["Si", "3a", 0, 0, 0.6863], ["Si", "3a", 0, 0, 0.7647], ["Si", "3a", 0, 0, 0.804], ["Si", "3a", 0, 0, 0.8824], ["Si", "3a", 0, 0, 0.9216], ["C", "3a", 0, 0, 0.0147], ["C", "3a", 0, 0, 0.0539], ["C", "3a", 0, 0, 0.0932], ["C", "3a", 0, 0, 0.1716], ["C", "3a", 0, 0, 0.2108], ["C", "3a", 0, 0, 0.2892], ["C", "3a", 0, 0, 0.3285], ["C", "3a", 0, 0, 0.4069], ["C", "3a", 0, 0, 0.4658], ["C", "3a", 0, 0, 0.5246], ["C", "3a", 0, 0, 0.5834], ["C", "3a", 0, 0, 0.6422], ["C", "3a", 0, 0, 0.701], ["C", "3a", 0, 0, 0.7794], ["C", "3a", 0, 0, 0.8187], ["C", "3a", 0, 0, 0.8971], ["C", "3a", 0, 0, 0.9363]], "relaxed_in": "r²SCAN", "starting_structure": "a calculated one from the Materials Project"}, "ground_state": {"method": "r²SCAN", "program": "dft", "energy_above_hull_meV_per_atom": 0, "band_gap_eV": 2.36, "magnetic_order": "none"}, "notes_on_the_results": {"notes": ["Those differ slightly, which adds to the error of any difference between the runs, and can by itself fail a check.", "On 25 k-points, with the screening and the empty bands cut off at 100 eV, G₀W₀'s gap is an unconverged 2.86 eV. Extrapolating the mesh, from 16 and 25 points, changes that by +0.03 eV. Extrapolating the basis, by runs with harder PAW files and cutoffs of up to 260 eV on a coarser mesh, and by a remainder that is fitted to higher cutoffs in small cells, changes it by +0.37 eV. The numerical error is about ±0.11 eV, mostly from carrying the basis's effect from the coarser mesh to the edge states."]}, "run_times": {"this_property": ["G₀W₀@r²SCAN quasiparticle energies with their ground state, 2 runs (34 atoms, 866 bands, 100 eV screening cutoff): 43 s (16 k-points) and 66 s (25 k-points) on 16 vCPUs (AMD EPYC).", "G₀W₀@r²SCAN quasiparticle energies with their ground state (34 atoms, 4 k-points, 866 bands, 100 eV screening cutoff): 29 s on 4 vCPUs (AMD EPYC).", "G₀W₀@r²SCAN quasiparticle energies with their ground state (34 atoms, 4 k-points, 926 bands, 105 eV screening cutoff): 3.3 min on 4 vCPUs (AMD EPYC).", "G₀W₀@r²SCAN quasiparticle energies with their ground state (34 atoms, 4 k-points, 1,759 bands, 165 eV screening cutoff): 3.7 min on 16 vCPUs (AMD EPYC).", "G₀W₀@r²SCAN quasiparticle energies with their ground state (34 atoms, 4 k-points, 3,412 bands, 260 eV screening cutoff): 17 min on 60 vCPUs (Intel Xeon).", "r²SCAN single point with band energies (34 atoms, 64 k-points, bands at 6 k-points): 21 s on 4 vCPUs (Intel Xeon).", "Together these used 18 vCPU-hours."]}}